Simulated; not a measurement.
{"formula": "K2NaAlAs2", "space_group": "Ibam", "property": "lattice thermal conductivity", "of": {"temperature_K": 300}, "method": {"name": "the phonons' Boltzmann equation with three-phonon, four-phonon and isotope scattering, and wave-like tunnelling between branches, on forces from r²SCAN+rVV10", "program": "The DFT code, phono3py 4.13 and FourPhonon 1.3, with our own scripts for the force constants", "known_error": "In our test of r²SCAN near 300 K on 44 crystals that are bonded in three dimensions, it lay typically 13% above single crystals' measured values and 50% above polycrystals', and one in ten was off by a factor of 2."}, "notes": ["The crystal is taken as perfectly ordered, and any mixing of its elements on one kind of site, as in a solid solution, would usually lower the conductivity, and greatly if their masses differ widely.", "The conductivity is a mean over directions, for the perfect lattice as it is at 0 K, whether or not that survives to this temperature.", "The force constants were fitted to the forces in 118 randomly displaced supercells, with Born charges found by perturbation theory with r²SCAN.", "The strongest bonds set the cubic forces' share, which says little of a loosely held atom.", "The carriers' medians are weighted by the heat that each mode carries, and that of the free path needn't be the product of the other two. These medians follow whichever modes still carry the heat, so more scattering can raise them.", "The carriers' speed along a direction is only its part that way, and the figures that name no direction are of the mean.", "Branches are counted from the lowest at each wavevector.", "The phonons' mesh has 810 wavevectors, and a listed mode's share of the heat is that of all its equivalent wavevectors together. The modes nearest Γ also stand for the longer waves that the mesh misses, so their shares, and those of the lowest frequencies, depend on the mesh.", "Tunnelling between branches is in the conductivity, and is left out of the shares of the heat and of the medians.", "Wavevectors q are in the reciprocal axes of the conventional cell. After ≡ comes the shortest equivalent one.", "The remaining notes are on the crystal's structure and ground state.", "The gap in r²SCAN+rVV10 is typically 20 to 30% too narrow, by our tests."], "structure": {"cell": {"a": 6.689, "b": 14.841, "c": 6.433}, "sites": [["K", "8j", 0.2356, 0.1752, 0], ["Na", "4a", 0, 0, 0.25], ["Al", "4b", 0.5, 0, 0.25], ["As", "8j", 0.2022, 0.4051, 0]], "relaxed_in": "r²SCAN+rVV10", "starting_structure": "a calculated one from the Materials Project"}, "values": {"conductivity_W_per_m_K": 2.4, "conductivity_by_axis_W_per_m_K": {"a": 2.3, "b": 1.4, "c": 3.5}, "isotopically_pure_conductivity_W_per_m_K": 2.4, "conductivity_in_100_nm_grains_W_per_m_K": 1.9, "conductivity_by_axis_within_one_100_nm_grain_W_per_m_K": {"a": 1.7, "b": 1.0, "c": 2.8}, "frequency_below_which_heat_is_carried_in_100_nm_grains_cm-1": {"50%": 59, "90%": 195}, "percent_of_heat_by_the_lowest_three_branches_in_100_nm_grains": 60, "lattice_thermal_diffusivity_mm2_per_s": 1.6, "isochoric_heat_capacity_MJ_per_m3_K": 1.47, "heat_carriers": {"median_free_path_nm": 19, "median_speed_km_per_s": 2.2, "median_lifetime_ps": 7.6, "percent_of_heat_capacity_that_carries_half_the_heat": 1.8}, "heat_carriers_along_the_best_direction": {"median_speed_km_per_s": 1.7, "median_lifetime_ps": 6.6, "percent_of_heat_capacity_that_carries_half_the_heat": 1.8}, "heat_carriers_along_the_worst_direction": {"median_speed_km_per_s": 1.4, "median_lifetime_ps": 9.3, "percent_of_heat_capacity_that_carries_half_the_heat": 0.5}, "frequency_below_which_heat_is_carried_cm-1": {"50%": 50, "90%": 150}, "percent_of_heat_by_frequency_cm-1": {"0 to 25": 20, "25 to 50": 30, "50 to 75": 17, "75 to 100": 8, "100 to 125": 10, "125 to 150": 4, "150 to 175": 1, "175 to 200": 2, "200 to 225": 2, "225 to 250": 0, "over 250": 5}, "percent_of_heat_by_branch": {"1": 22, "2": 24, "3": 22, "4": 2, "5": 1, "6": 1, "7 to 36": 29}, "modes_that_carry_the_most_heat": [{"branch": 3, "at": "q = (1/9, 1/5, 1/9)", "equivalent_wavevectors": 8, "frequency_cm-1": 38, "speed_km_per_s": 4.1, "lifetime_ps": 14, "percent_of_heat": 1.9}, {"branch": 2, "at": "q = (1/9, 0, 0)", "equivalent_wavevectors": 2, "frequency_cm-1": 17, "speed_km_per_s": 2.9, "lifetime_ps": 65, "percent_of_heat": 1.6}, {"branch": 2, "at": "q = (0, 0, 1/9)", "equivalent_wavevectors": 2, "frequency_cm-1": 17, "speed_km_per_s": 2.9, "lifetime_ps": 60, "percent_of_heat": 1.5}, {"branch": 2, "at": "q = (1/9, 1/5, 0)", "equivalent_wavevectors": 4, "frequency_cm-1": 19, "speed_km_per_s": 2.8, "lifetime_ps": 44, "percent_of_heat": 1.5}, {"branch": 3, "at": "q = (1/9, 0, 1/9)", "equivalent_wavevectors": 4, "frequency_cm-1": 35, "speed_km_per_s": 4.2, "lifetime_ps": 18, "percent_of_heat": 1.5}, {"branch": 3, "at": "q = (0, 1/5, 0)", "equivalent_wavevectors": 2, "frequency_cm-1": 18, "speed_km_per_s": 3.9, "lifetime_ps": 46, "percent_of_heat": 1.5}, {"branch": 2, "at": "q = (0, 1/5, 1/9)", "equivalent_wavevectors": 4, "frequency_cm-1": 20, "speed_km_per_s": 2.8, "lifetime_ps": 40, "percent_of_heat": 1.4}, {"branch": 3, "at": "q = (1/9, 1/5, 0)", "equivalent_wavevectors": 4, "frequency_cm-1": 28, "speed_km_per_s": 3.7, "lifetime_ps": 22, "percent_of_heat": 1.3}], "heat_capacity_weighted_anharmonic_linewidth_percent_of_frequency": 1.5, "cubic_forces_at_classical_thermal_displacements_percent_of_harmonic": 23, "four_phonon_percent_of_heat_carrying_phonons_scattering": 10, "tunnelling_percent_of_conductivity": 5}, "ground_state": {"method": "r²SCAN+rVV10", "program": "dft", "energy_above_hull_meV_per_atom": 0, "magnetic_order": "none"}, "notes_on_the_results": {"notes": ["The conductivity would be 13% higher without four-phonon scattering, and 1% lower in the relaxation-time approximation.", "Our own correction for the longest sound waves, which phono3py's mesh samples poorly, gives 9% of the conductivity.", "The grains' walls are taken to scatter every phonon. The conductivity in grains includes 0.13 W/(m K) of tunnelling, which was calculated again with the walls' scattering added to the modes' widths. The values by axis within one grain include tunnelling.", "Tunnelling isn't calculated again for the mean values without four-phonon scattering and with one isotope of each element, but is held at 0.13 W/(m K).", "By the fitted force constants, the lowest optical mode at Γ is 81 cm⁻¹, with 62% of its kinetic energy on As and 35% on K; and the lowest mode of the waves that double the cell, at the zone-boundary point q = (0, 0, 1) ≡ (0, 1, 0), is 33 cm⁻¹, moving the atoms mostly along c, with 63% of its kinetic energy on As, 15% on K, 12% on Al and 10% on Na. Under 40 cm⁻¹ the fit can be off by tens of cm⁻¹, and can hide a weak instability. A mode can be low because its atoms are heavy, so these shares needn't show which atom is held most loosely.", "A separate calculation of its harmonic spectrum, by frozen waves, found no imaginary mode at its own wavevectors."]}, "run_times": {"this_property": ["Drawing of randomly displaced supercells: 2 s on 4 vCPUs (AMD EPYC).", "r²SCAN+rVV10 single point, 37 runs: from 13 s (48 atoms, 4 k-points) to 2.8 min (60 atoms, 6 k-points) on 4 vCPUs, summing to 23 min.", "r²SCAN+rVV10 single point, 83 runs: from 6 s (36 atoms, 2×2×2 k-mesh) to 28 s (60 atoms, 6 k-points) on 16 vCPUs, summing to 18 min.", "r²SCAN+rVV10 single point, 2 runs (60 atoms, 2×2×2 k-mesh): 3 s each on one H100 GPU.", "r²SCAN DFPT permittivity and Born charges with their ground state (12 atoms, 48 k-points, 216-point k-mesh for the density and further k-points of its own for the field's response): 3.1 min on 4 vCPUs (Intel Xeon Platinum 8259CL).", "phono3py and FourPhonon, phonon Boltzmann transport with three-phonon scattering and randomly sampled four-phonon processes, after a fit of force constants to given forces (12 atoms, 810 three-phonon q-points): 4.8 min on 16 vCPUs (Intel Xeon).", "Together these used 7.7 vCPU-hours and 6 s of an H100."]}}